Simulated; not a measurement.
{"formula": "ThAu2Si2", "space_group": "I4/mmm", "property": "Seebeck coefficient against doping and temperature", "of": {"carriers": "holes"}, "method": {"name": "Boltzmann equation at a constant relaxation time, on r²SCAN's bands with spin–orbit coupling", "program": "The DFT code and BoltzTraP2 26.3.1", "known_error": "In our tests on six undoped semimetals at 300 K, it had the wrong sign in four, and missed the measured coefficients by 9 to 177 μV/K. In later tests with the DFT code on ScAs and WSi₂, whose bands overlap by over 1 eV, it had the right signs, and missed their small coefficients by up to 7 μV/K. Our only test on a doped crystal whose bands overlap by over 0.1 eV in r²SCAN was Cu₃SbSe₄, which is really a semiconductor, and there it missed measured coefficients by up to 340 μV/K."}, "notes": ["Each mass is that of one parabolic band with as many holes and the same conductivity or Seebeck coefficient. Those are of the holes alone, and count the undoped crystal's own among them.", "The values without an axis are for grains of all orientations side by side.", "While one sign of carrier conducts, the coefficient depends on how the relaxation time changes with energy, and not on its length. The second set of values has scattering in proportion to the density of states, which in doped crystals missed measurements by more, nearly always falling short, and sometimes had the wrong sign. Among undoped semimetals it had the measured sign in CoSi, NbP, NbAs, TaAs and ScAs, but on r²SCAN's bands not in Fe₂VAl.", "Doping only moves the Fermi level in the static crystal's bands, which is crude at 10²¹ per cm³. Phonon drag and polarons are left out, and whether the crystal can be so doped or so heated isn't calculated."], "caution": "Some of these results are doubtful; see the notes after them.", "structure": {"cell": {"a": 4.355, "c": 10.098}, "sites": [["Th", "2a", 0, 0, 0], ["Au", "4d", 0, 0.5, 0.25], ["Si", "4e", 0, 0, 0.3855]], "relaxed_in": "r²SCAN", "starting_structure": "a calculated one from the Materials Project"}, "values": {"net_doping_per_cm3": [1e+18, 1e+19, 1e+20, 1e+21], "seebeck_coefficient_microvolt_per_K": {"300 K": [4, 4, 3, -1], "600 K": [4, 4, 3, -1], "900 K": [3, 3, 3, 0]}, "seebeck_coefficient_with_scattering_by_density_of_states_microvolt_per_K": {"300 K": [-5, -5, -5, -3], "600 K": [-4, -4, -4, -1], "900 K": [3, 3, 3, 3]}, "seebeck_coefficient_by_axis_microvolt_per_K": {"a": {"300 K": [4, 4, 3, -3], "600 K": [4, 4, 3, -2], "900 K": [4, 4, 3, 0]}, "c": {"300 K": [4, 4, 4, 3], "600 K": [4, 4, 4, 3], "900 K": [0, 0, 0, 2]}}, "conductivity_over_relaxation_time_1e18_per_ohm_m_s": {"300 K": [330, 330, 330, 340], "600 K": [330, 330, 330, 330], "900 K": [320, 320, 320, 320]}, "conductivity_over_relaxation_time_by_axis_1e18_per_ohm_m_s": {"a": {"300 K": [390, 390, 390, 390], "600 K": [380, 380, 380, 380], "900 K": [370, 370, 370, 370]}, "c": {"300 K": [230, 230, 230, 240], "600 K": [230, 230, 230, 230], "900 K": [230, 230, 230, 230]}}, "undoped_seebeck_coefficient_microvolt_per_K": {"300 K": 4, "600 K": 4, "900 K": 3}, "undoped_seebeck_coefficient_with_scattering_by_density_of_states_microvolt_per_K": {"300 K": -5, "600 K": -4, "900 K": 3}, "undoped_seebeck_coefficient_by_axis_microvolt_per_K": {"a": {"300 K": 4, "600 K": 4, "900 K": 4}, "c": {"300 K": 4, "600 K": 4, "900 K": 0}}, "undoped_conductivity_over_relaxation_time_1e18_per_ohm_m_s": {"300 K": 330, "600 K": 330, "900 K": 320}, "undoped_conductivity_over_relaxation_time_by_axis_1e18_per_ohm_m_s": {"a": {"300 K": 390, "600 K": 380, "900 K": 370}, "c": {"300 K": 230, "600 K": 230, "900 K": 230}}, "undoped_carriers_of_each_sign_per_cm3": {"300 K": 2.4e+21, "600 K": 2.5e+21, "900 K": 2.5e+21}, "fermi_level_below_the_valence_band_top_eV": {"300 K": [0.73, 0.73, 0.74, 0.8], "600 K": [0.73, 0.73, 0.74, 0.8], "900 K": [0.73, 0.73, 0.74, 0.8]}, "conductivity_mass_in_electron_masses": {"300 K": [0.33, 0.33, 0.33, 0.38], "600 K": [0.35, 0.35, 0.35, 0.39], "900 K": [0.37, 0.37, 0.37, 0.41]}, "seebeck_mass_in_electron_masses": {"300 K": [0.98, 0.98, 0.95, 0.5], "600 K": [0.85, 0.84, 0.83, 0.62], "900 K": [0.81, 0.81, 0.8, 0.69]}, "highest_power_factor_over_relaxation_time_1e10_W_per_m_K2_s": {"300 K": 0.48, "600 K": 0.5, "900 K": 0.27}, "doping_at_that_power_factor_per_cm3": {"300 K": 1e+17, "600 K": 1e+17, "900 K": 1e+17}, "seebeck_coefficient_at_that_power_factor_microvolt_per_K": {"300 K": 4, "600 K": 4, "900 K": 3}, "overlap_of_these_bands_eV": 1.48}, "ground_state": {"method": "r²SCAN", "program": "dft", "energy_above_hull_meV_per_atom": 2, "magnetic_order": "none"}, "notes_on_the_results": {"notes": ["The undoped crystal's own electrons and holes change the coefficient by 10 μV/K or more up to 10²¹ per cm³ at 300 K, up to 10²¹ at 600 K and up to 10²¹ at 900 K, and the second set's often at heavier doping and lower temperature too. Those values, of which some even have their sign reversed, hang on the overlap, and on giving electrons and holes the same relaxation time. r²SCAN can close a real gap.", "The bands have an overlap of 1.48 eV, against an overlap of 1.58 eV without spin–orbit coupling. A narrow gap or an overlap can change much with the method, and these results with it. r²SCAN puts empty f bands too low and filled ones too high, so these results would be unreliable if the narrow f bands of Th lay near a band edge, which this calculation doesn't tell.", "Within 0.3 eV of their top, the valence bands have maxima at the zone-boundary point k = (0, 0, 1) (one valley) and at a point near k = (0.4, 0, 0.9) (4 valleys, 0.24 eV lower). Here k is in the reciprocal axes of the conventional cell. Valleys with a barrier of under 15 meV between them count as one.", "BoltzTraP2 interpolated the bands from 797 k-points that symmetry leaves distinct, and misses further points in and around the overlap by about 7 meV.", "If the real crystal has a gap, even HSE06 may leave it too narrow or closed, since the structure was relaxed without one, which can move the bonds that set it.", "The undoped values hang on the overlap, and the coefficient above all on the assumption that electrons and holes have the same relaxation time. At 300 and 600 K the two sets disagree even in its sign, so the bands alone don't settle it.", "The highest power factor is sought among the dopings of 10¹⁷ to 10²¹ per cm³ that give the coefficient the carriers' own sign, and leave the Fermi level within 0.5 eV of the overlap. At 300, 600 and 900 K it is still rising at one of those limits. At 300, 600 and 900 K its coefficient is under 100 μV/K in size, so the carriers' own conduction of heat would leave a poor thermoelectric."]}, "run_times": {"this_property": ["r²SCAN+SOC single point with band energies, 4 runs (5 atoms, 512 k-points): from 9 s (bands at 48 k-points) to 23 s (bands at 256 k-points) on 16 vCPUs (AMD EPYC), summing to 73 s.", "BoltzTraP2, band interpolation and Boltzmann transport (5 atoms, 8 bands, 797 irreducible k-points): 42 s on 4 vCPUs (Intel Xeon).", "BoltzTraP2, band interpolation and search for valleys (5 atoms, 8 bands, 797 irreducible k-points): 35 s on 4 vCPUs (Intel Xeon).", "Together these used 25 vCPU-minutes."]}}